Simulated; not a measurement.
{"material": "amorphous Al₀.₅Si₀.₅O₁.₀₇N₀.₄₆ on 4H-SiC", "family": "amorphous insulators on GaN and silicon carbide", "design": {"channel": "4H-SiC", "host": "Al", "guest": "Si", "share": 0.5, "nitrogen": 0.3}, "what": "one periodic stack of amorphous Al₀.₅Si₀.₅O₁.₀₇N₀.₄₆ and 4H-SiC(0001), with two interfaces", "formula": "Al24C120H24N26O57Si144", "method": "Quenched from the melt with the learned potential PET-MAD, and partly relaxed in r²SCAN with the channel's inner planes held. The barriers use this stack's line-up, HSE06 edges for the channel, and dielectric-dependent PBE0 edges for the vibrating glass. The channel is two mirrored halves, whose backs are capped with hydrogen and face each other across a gap.", "check_against_measurements": {"summary": "Barriers for holes were compared with 18 photoemission values from three groups, mostly of simple oxides on GaN. A change of insulator within one group's values was 0.63 eV off, against 1.03 eV for predicting no change, but among the metal oxides alone it was hardly better than predicting no change. Barriers for electrons failed the same check (1.6 eV off, no better than no change), and oxynitrides, the interface's own dipole and the other properties are unchecked.", "properties": {"barrier for holes": {"bar": "missed, with an error in a change of 0.63 eV, where 0.5 was allowed and predicting no change gives 1.03", "least_change_taken_as_resolved": "0.65 eV"}}, "failed": {"barrier for electrons": "an error in a change of 1.63 eV, against a bar of 0.50 and 1.60 for predicting no change"}}, "known_limit": "Against 12 measured cases on GaN and SiC, ten of this method's conduction edges were within about 0.8 eV, as often high as low. MgO's was about 3 eV too low, and that of an oxide of Al and Ti 1.5 eV too high. So a change in the barrier for electrons between insulators was no better than predicting none.", "caveats": ["By our own rule, a cell is partly crystallised if its cations' strongest Bragg peak is over half a perfect crystal's. Glassy ones have 0.15 to 0.4 of it, and some lie between.", "The hybrid's gaps of these glasses can miss those of real films by about 2 eV either way. Silica's is 9.9 eV against a measured 8.9 (Afanas'ev and Stesmans, 2000), and MgO's barriers on GaN are 2.3 eV for holes and 0.1 for electrons, against a measured 1.2 and 2.8 (Supardan and colleagues, 2019)."], "against_photoemission": "This very pair wasn't compared. In the check's Al₂O₃ on 4H-SiC, the insulator's conduction edge over the channel's valence edge is 0.82 eV below one group's measured value, and the barrier for holes is 0.71 eV above one group's measured value. In the check's Al₂Hf₂O₇ on 4H-SiC, the insulator's conduction edge over the channel's valence edge is 0.24 eV below one group's measured value, and the barrier for holes is 1.01 eV above one group's measured value. In the check's SiO₂ on 4H-SiC, the insulator's conduction edge over the channel's valence edge is 0.13 eV above one group's measured value, and the barrier for holes is 0.88 eV above one group's measured value. Nitrogen moves the valence edge, and this design may miss by another amount.", "quench_ps": 13.8, "partly_crystallised": false, "strongest_bragg_peak_of_the_cations": 0.199, "barriers_ev": {"electrons": 1.201, "holes": 2.078}, "r2scan_gap_at_one_k_point_ev": 0.248, "largest_force_left_ev_angstrom": 0.067, "structure_from_learned_potential": {"lattice_angstrom": [[9.228, 5.328, 0.0], [-9.228, 5.328, 0.0], [0.0, 0.0, 46.271]], "sites_fractional": [["Si", 0.0017, 0.5034, 0.595], ["Si", 0.1733, 0.8416, 0.5949], ["Si", 0.9994, 0.0002, 0.5962], ["Si", 0.1681, 0.3362, 0.5917], ["Si", 0.3329, 0.6648, 0.5942], ["Si", 0.3363, 0.1732, 0.5925], ["Si", 0.507, 0.5031, 0.5907], ["Si", 0.6694, 0.8357, 0.5924], ["Si", 0.5026, 0.9989, 0.5913], ["Si", 0.666, 0.3296, 0.5917], ["Si", 0.8387, 0.6675, 0.5916], ["Si", 0.836, 0.168, 0.5913], ["C", 0.1682, 0.6702, 0.5803], ["C", 0.3378, 0.0051, 0.5798], ["C", 0.1671, 0.1674, 0.58], ["C", 0.3378, 0.5024, 0.5788], ["C", 0.4991, 0.8313, 0.5795], ["C", 0.5032, 0.3347, 0.5775], ["C", 0.6725, 0.6702, 0.5783], ["C", 0.8347, 0.0019, 0.5787], ["C", 0.6672, 0.1655, 0.5779], ["C", 0.8342, 0.4982, 0.5799], ["C", 0.005, 0.835, 0.5796], ["C", 0.0009, 0.3372, 0.5789], ["Si", 0.1664, 0.6673, 0.5389], ["Si", 0.3336, 0.0006, 0.5382], ["Si", 0.1661, 0.1662, 0.5386], ["Si", 0.334, 0.5006, 0.538], ["Si", 0.4994, 0.8326, 0.5381], ["Si", 0.5003, 0.3332, 0.5373], ["Si", 0.6681, 0.6677, 0.5377], ["Si", 0.8341, 0.0003, 0.5382], ["Si", 0.6664, 0.1662, 0.5374], ["Si", 0.8341, 0.4998, 0.5382], ["Si", 0.0012, 0.8339, 0.5387], ["Si", 0.0002, 0.3344, 0.5381], ["C", 0.1667, 0.5, 0.5244], ["C", 0.3333, 0.8333, 0.5244], ["C", 0.1667, 1.0, 0.5244], ["C", 0.3333, 0.3333, 0.5244], ["C", 0.5, 0.6667, 0.5244], ["C", 0.5, 0.1667, 0.5244], ["C", 0.6667, 0.5, 0.5244], ["C", 0.8333, 0.8333, 0.5244], ["C", 0.6667, 1.0, 0.5244], ["C", 0.8333, 0.3333, 0.5244], ["C", 0.0, 0.6667, 0.5244], ["C", 0.0, 0.1667, 0.5244], ["Si", 0.1667, 0.5, 0.4834], ["Si", 0.3333, 0.8333, 0.4834], ["Si", 0.1667, 1.0, 0.4834], ["Si", 0.3333, 0.3333, 0.4834], ["Si", 0.5, 0.6667, 0.4834], ["Si", 0.5, 0.1667, 0.4834], ["Si", 0.6667, 0.5, 0.4834], ["Si", 0.8333, 0.8333, 0.4834], ["Si", 0.6667, 1.0, 0.4834], ["Si", 0.8333, 0.3333, 0.4834], ["Si", 0.0, 0.6667, 0.4834], ["Si", 0.0, 0.1667, 0.4834], ["C", 0.1667, 0.6667, 0.4698], ["C", 0.3333, 0.0, 0.4698], ["C", 0.1667, 0.1667, 0.4698], ["C", 0.3333, 0.5, 0.4698], ["C", 0.5, 0.8333, 0.4698], ["C", 0.5, 0.3333, 0.4698], ["C", 0.6667, 0.6667, 0.4698], ["C", 0.8333, 0.0, 0.4698], ["C", 0.6667, 0.1667, 0.4698], ["C", 0.8333, 0.5, 0.4698], ["C", 0.0, 0.8333, 0.4698], ["C", 0.0, 0.3333, 0.4698], ["Si", 0.1667, 0.6667, 0.429], ["Si", 0.3333, 0.0, 0.429], ["Si", 0.1667, 0.1667, 0.429], ["Si", 0.3333, 0.5, 0.429], ["Si", 0.5, 0.8333, 0.429], ["Si", 0.5, 0.3333, 0.429], ["Si", 0.6667, 0.6667, 0.429], ["Si", 0.8333, 0.0, 0.429], ["Si", 0.6667, 0.1667, 0.429], ["Si", 0.8333, 0.5, 0.429], ["Si", 0.0, 0.8333, 0.429], ["Si", 0.0, 0.3333, 0.429], ["C", 1.0, 0.5, 0.4155], ["C", 0.1667, 0.8333, 0.4155], ["C", 0.0, 0.0, 0.4155], ["C", 0.1667, 0.3333, 0.4155], ["C", 0.3333, 0.6667, 0.4155], ["C", 0.3333, 0.1667, 0.4155], ["C", 0.5, 0.5, 0.4155], ["C", 0.6667, 0.8333, 0.4155], ["C", 0.5, 1.0, 0.4155], ["C", 0.6667, 0.3333, 0.4155], ["C", 0.8333, 0.6667, 0.4155], ["C", 0.8333, 0.1667, 0.4155], ["Si", 1.0, 0.5, 0.3746], ["Si", 0.1667, 0.8333, 0.3746], ["Si", 0.0, 0.0, 0.3746], ["Si", 0.1667, 0.3333, 0.3746], ["Si", 0.3333, 0.6667, 0.3746], ["Si", 0.3333, 0.1667, 0.3746], ["Si", 0.5, 0.5, 0.3746], ["Si", 0.6667, 0.8333, 0.3746], ["Si", 0.5, 1.0, 0.3746], ["Si", 0.6667, 0.3333, 0.3746], ["Si", 0.8333, 0.6667, 0.3746], ["Si", 0.8333, 0.1667, 0.3746], ["C", 0.1667, 0.6667, 0.361], ["C", 0.3333, 0.0, 0.361], ["C", 0.1667, 0.1667, 0.361], ["C", 0.3333, 0.5, 0.361], ["C", 0.5, 0.8333, 0.361], ["C", 0.5, 0.3333, 0.361], ["C", 0.6667, 0.6667, 0.361], ["C", 0.8333, 0.0, 0.361], ["C", 0.6667, 0.1667, 0.361], ["C", 0.8333, 0.5, 0.361], ["C", 0.0, 0.8333, 0.361], ["C", 0.0, 0.3333, 0.361], ["H", 0.1667, 0.6667, 0.3378], ["H", 0.3333, 0.0, 0.3378], ["H", 0.1667, 0.1667, 0.3378], ["H", 0.3333, 0.5, 0.3378], ["H", 0.5, 0.8333, 0.3378], ["H", 0.5, 0.3333, 0.3378], ["H", 0.6667, 0.6667, 0.3378], ["H", 0.8333, 0.0, 0.3378], ["H", 0.6667, 0.1667, 0.3378], ["H", 0.8333, 0.5, 0.3378], ["H", 0.0, 0.8333, 0.3378], ["H", 0.0, 0.3333, 0.3378], ["Si", 0.0006, 0.5026, 0.0001], ["Si", 0.1652, 0.8332, 0.0004], ["Si", 0.998, 0.0011, 0.0017], ["Si", 0.1661, 0.3372, 0.002], ["Si", 0.3332, 0.6712, 0.9997], ["Si", 0.3276, 0.1643, 0.9981], ["Si", 0.4952, 0.5073, 0.9987], ["Si", 0.6649, 0.8412, 0.0009], ["Si", 0.5021, 0.0086, 0.9998], ["Si", 0.6618, 0.3393, 0.9999], ["Si", 0.8301, 0.6767, 0.0009], ["Si", 0.8364, 0.1739, 0.0017], ["C", 0.1652, 0.6681, 0.0134], ["C", 0.3331, 0.0015, 0.0133], ["C", 0.1649, 0.1672, 0.0132], ["C", 0.3318, 0.5042, 0.0141], ["C", 0.4994, 0.8408, 0.0135], ["C", 0.4944, 0.3359, 0.0125], ["C", 0.6642, 0.6726, 0.0142], ["C", 0.8336, 0.0041, 0.0143], ["C", 0.6671, 0.1743, 0.0136], ["C", 0.8318, 0.5065, 0.0115], ["C", 0.9989, 0.8357, 0.0144], ["C", 0.0002, 0.3386, 0.0154], ["Si", 0.1667, 0.6666, 0.0543], ["Si", 0.3338, 0.0003, 0.0542], ["Si", 0.1667, 0.1666, 0.0544], ["Si", 0.3335, 0.5009, 0.0545], ["Si", 0.4998, 0.8347, 0.0544], ["Si", 0.4985, 0.3334, 0.0538], ["Si", 0.666, 0.6676, 0.0546], ["Si", 0.8335, 0.0004, 0.055], ["Si", 0.6663, 0.1681, 0.0545], ["Si", 0.8329, 0.501, 0.0541], ["Si", 0.9996, 0.8335, 0.055], ["Si", 0.0002, 0.3345, 0.0552], ["C", 0.1667, 0.5, 0.0679], ["C", 0.3333, 0.8333, 0.0679], ["C", 0.1667, 1.0, 0.0679], ["C", 0.3333, 0.3333, 0.0679], ["C", 0.5, 0.6667, 0.0679], ["C", 0.5, 0.1667, 0.0679], ["C", 0.6667, 0.5, 0.0679], ["C", 0.8333, 0.8333, 0.0679], ["C", 0.6667, 1.0, 0.0679], ["C", 0.8333, 0.3333, 0.0679], ["C", 0.0, 0.6667, 0.0679], ["C", 0.0, 0.1667, 0.0679], ["Si", 0.1667, 0.5, 0.1088], ["Si", 0.3333, 0.8333, 0.1088], ["Si", 0.1667, 1.0, 0.1088], ["Si", 0.3333, 0.3333, 0.1088], ["Si", 0.5, 0.6667, 0.1088], ["Si", 0.5, 0.1667, 0.1088], ["Si", 0.6667, 0.5, 0.1088], ["Si", 0.8333, 0.8333, 0.1088], ["Si", 0.6667, 1.0, 0.1088], ["Si", 0.8333, 0.3333, 0.1088], ["Si", 0.0, 0.6667, 0.1088], ["Si", 0.0, 0.1667, 0.1088], ["C", 0.1667, 0.6667, 0.1225], ["C", 0.3333, 0.0, 0.1225], ["C", 0.1667, 0.1667, 0.1225], ["C", 0.3333, 0.5, 0.1225], ["C", 0.5, 0.8333, 0.1225], ["C", 0.5, 0.3333, 0.1225], ["C", 0.6667, 0.6667, 0.1225], ["C", 0.8333, 0.0, 0.1225], ["C", 0.6667, 0.1667, 0.1225], ["C", 0.8333, 0.5, 0.1225], ["C", 0.0, 0.8333, 0.1225], ["C", 0.0, 0.3333, 0.1225], ["Si", 0.1667, 0.6667, 0.1633], ["Si", 0.3333, 0.0, 0.1633], ["Si", 0.1667, 0.1667, 0.1633], ["Si", 0.3333, 0.5, 0.1633], ["Si", 0.5, 0.8333, 0.1633], ["Si", 0.5, 0.3333, 0.1633], ["Si", 0.6667, 0.6667, 0.1633], ["Si", 0.8333, 0.0, 0.1633], ["Si", 0.6667, 0.1667, 0.1633], ["Si", 0.8333, 0.5, 0.1633], ["Si", 0.0, 0.8333, 0.1633], ["Si", 0.0, 0.3333, 0.1633], ["C", 1.0, 0.5, 0.1767], ["C", 0.1667, 0.8333, 0.1767], ["C", 0.0, 0.0, 0.1767], ["C", 0.1667, 0.3333, 0.1767], ["C", 0.3333, 0.6667, 0.1767], ["C", 0.3333, 0.1667, 0.1767], ["C", 0.5, 0.5, 0.1767], ["C", 0.6667, 0.8333, 0.1767], ["C", 0.5, 1.0, 0.1767], ["C", 0.6667, 0.3333, 0.1767], ["C", 0.8333, 0.6667, 0.1767], ["C", 0.8333, 0.1667, 0.1767], ["Si", 1.0, 0.5, 0.2177], ["Si", 0.1667, 0.8333, 0.2177], ["Si", 0.0, 0.0, 0.2177], ["Si", 0.1667, 0.3333, 0.2177], ["Si", 0.3333, 0.6667, 0.2177], ["Si", 0.3333, 0.1667, 0.2177], ["Si", 0.5, 0.5, 0.2177], ["Si", 0.6667, 0.8333, 0.2177], ["Si", 0.5, 1.0, 0.2177], ["Si", 0.6667, 0.3333, 0.2177], ["Si", 0.8333, 0.6667, 0.2177], ["Si", 0.8333, 0.1667, 0.2177], ["C", 0.1667, 0.6667, 0.2313], ["C", 0.3333, 0.0, 0.2313], ["C", 0.1667, 0.1667, 0.2313], ["C", 0.3333, 0.5, 0.2313], ["C", 0.5, 0.8333, 0.2313], ["C", 0.5, 0.3333, 0.2313], ["C", 0.6667, 0.6667, 0.2313], ["C", 0.8333, 0.0, 0.2313], ["C", 0.6667, 0.1667, 0.2313], ["C", 0.8333, 0.5, 0.2313], ["C", 0.0, 0.8333, 0.2313], ["C", 0.0, 0.3333, 0.2313], ["H", 0.1667, 0.6667, 0.2544], ["H", 0.3333, 0.0, 0.2544], ["H", 0.1667, 0.1667, 0.2544], ["H", 0.3333, 0.5, 0.2544], ["H", 0.5, 0.8333, 0.2544], ["H", 0.5, 0.3333, 0.2544], ["H", 0.6667, 0.6667, 0.2544], ["H", 0.8333, 0.0, 0.2544], ["H", 0.6667, 0.1667, 0.2544], ["H", 0.8333, 0.5, 0.2544], ["H", 0.0, 0.8333, 0.2544], ["H", 0.0, 0.3333, 0.2544], ["N", 0.4957, 0.7364, 0.9077], ["O", 0.1495, 0.8285, 0.9657], ["O", 0.023, 0.9552, 0.8566], ["Si", 0.5065, 0.1179, 0.7447], ["Si", 0.7693, 0.2417, 0.8859], ["Al", 0.0103, 0.5169, 0.9097], ["Al", 0.3281, 0.6434, 0.888], ["O", 0.532, 0.0428, 0.9631], ["N", 0.6009, 0.6234, 0.7179], ["O", 0.8389, 0.6637, 0.6283], ["Si", 0.7283, 0.4113, 0.7727], ["Al", 0.6495, 0.5127, 0.9475], ["N", 0.5109, 0.7889, 0.686], ["Al", 0.4613, 0.9094, 0.7958], ["N", 0.505, 0.3763, 0.677], ["O", 0.8098, 0.492, 0.7432], ["O", 0.5372, 0.7983, 0.8075], ["Si", 0.6694, 0.1601, 0.6408], ["Al", 0.9545, 0.8771, 0.8909], ["N", 0.8264, 0.4068, 0.8024], ["N", 0.2719, 0.8122, 0.8054], ["O", 0.7266, 0.8998, 0.8571], ["N", 0.8325, 0.4356, 0.8927], ["N", 0.8255, 0.8853, 0.9142], ["N", 0.9808, 0.9822, 0.6315], ["Si", 0.0904, 0.4115, 0.7078], ["O", 0.2026, 0.8709, 0.63], ["O", 0.6311, 0.204, 0.8615], ["O", 0.1081, 0.8975, 0.9109], ["N", 0.5721, 0.0263, 0.7252], ["O", 0.1822, 0.6712, 0.9045], ["O", 0.3673, 0.9788, 0.8805], ["Al", 0.8441, 0.83, 0.8392], ["N", 0.6438, 0.303, 0.6302], ["Al", 0.6708, 0.8946, 0.8941], ["Al", 0.8234, 0.8225, 0.6409], ["N", 0.3161, 0.137, 0.9614], ["O", 0.4219, 0.1839, 0.7279], ["Si", 0.9542, 0.931, 0.778], ["Si", 0.6478, 0.5412, 0.6886], ["N", 0.3643, 0.2204, 0.8599], ["N", 0.067, 0.5581, 0.7132], ["Al", 0.666, 0.2442, 0.8204], ["Si", 0.8216, 0.8514, 0.9487], ["O", 0.701, 0.6949, 0.8178], ["Al", 0.3743, 0.2025, 0.6937], ["N", 0.6746, 0.8597, 0.9629], ["O", 0.9977, 0.3005, 0.7895], ["O", 0.9876, 0.9713, 0.9643], ["Al", 0.1663, 0.1396, 0.8575], ["Si", 0.2093, 0.8799, 0.7795], ["Al", 0.693, 0.0472, 0.9452], ["O", 0.6235, 0.4586, 0.8586], ["N", 0.0133, 0.5142, 0.6333], ["O", 0.7252, 0.716, 0.6734], ["O", 0.6664, 0.8229, 0.6276], ["Si", 0.744, 0.1077, 0.7048], ["N", 0.0296, 0.3629, 0.9182], ["N", 0.8937, 0.2788, 0.7115], ["O", 0.0803, 0.8996, 0.7931], ["Si", 0.0587, 0.297, 0.8878], ["Si", 0.1981, 0.8987, 0.6658], ["O", 0.1464, 0.3322, 0.967], ["O", 0.3353, 0.6972, 0.8519], ["Al", 0.7047, 0.9498, 0.8215], ["N", 0.5055, 0.5311, 0.9625], ["O", 0.001, 0.4795, 0.9644], ["O", 0.0927, 0.5667, 0.7707], ["Si", 0.2067, 0.7016, 0.8338], ["O", 0.036, 0.7709, 0.6736], ["Al", 0.4903, 0.1784, 0.9462], ["O", 0.5284, 0.4904, 0.6258], ["Si", 0.1632, 0.6626, 0.7406], ["Si", 0.4584, 0.1523, 0.8779], ["Al", 0.4268, 0.8175, 0.6531], ["O", 0.6428, 0.3473, 0.963], ["O", 0.7932, 0.5179, 0.6852], ["O", 0.8132, 0.6921, 0.9636], ["O", 0.1649, 0.3604, 0.6262], ["O", 0.7746, 0.9651, 0.7045], ["O", 0.6343, 0.2378, 0.7647], ["Si", 0.1641, 0.4961, 0.6428], ["Si", 0.4299, 0.8585, 0.7081], ["O", 0.8371, 0.8005, 0.7589], ["Si", 0.4815, 0.3669, 0.8378], ["O", 0.2068, 0.4458, 0.8745], ["O", 0.9123, 0.255, 0.8678], ["O", 0.0568, 0.0946, 0.7668], ["O", 0.5078, 0.6221, 0.7698], ["Al", 0.4887, 0.6821, 0.9452], ["N", 0.7031, 0.0859, 0.9068], ["N", 0.3203, 0.654, 0.6315], ["O", 0.1416, 0.2467, 0.8303], ["O", 0.1135, 0.7409, 0.8552], ["O", 0.2356, 0.0588, 0.6775], ["O", 0.6834, 0.5547, 0.9126], ["O", 0.3591, 0.2039, 0.628], ["O", 0.2287, 0.429, 0.7278], ["O", 0.0996, 0.1731, 0.8901], ["Al", 0.9373, 0.6128, 0.6538], ["O", 0.6243, 0.0593, 0.8126], ["O", 0.5107, 0.2175, 0.9101], ["O", 0.6389, 0.4926, 0.7776], ["N", 0.8496, 0.1838, 0.9651], ["O", 0.3938, 0.0056, 0.7712], ["O", 0.6745, 0.1343, 0.6748], ["O", 0.5285, 0.2828, 0.8149], ["Al", 0.2369, 0.4428, 0.8358], ["O", 0.15, 0.8064, 0.7483], ["Si", 0.6599, 0.7925, 0.6966], ["Al", 0.1567, 0.9737, 0.9471], ["Al", 0.0288, 0.1664, 0.7987], ["Si", 0.5396, 0.6377, 0.8056], ["O", 0.3484, 0.6817, 0.9653], ["Al", 0.8726, 0.4489, 0.7127], ["Si", 0.0043, 0.3291, 0.953], ["O", 0.8485, 0.7068, 0.871], ["O", 0.1564, 0.4369, 0.6754], ["Si", 0.5077, 0.3419, 0.6403], ["O", 0.1197, 0.5208, 0.8236], ["O", 0.5243, 0.9995, 0.6289], ["N", 0.3321, 0.8736, 0.6805], ["O", 0.814, 0.1742, 0.6266], ["Al", 0.2002, 0.8316, 0.887], ["Al", 0.6798, 0.6361, 0.7547], ["N", 0.3495, 0.7333, 0.7368], ["Si", 0.7467, 0.5351, 0.8826], ["Al", 0.3978, 0.5858, 0.7358], ["N", 0.4213, 0.4866, 0.8254], ["N", 0.8798, 0.9745, 0.8085], ["Si", 0.9988, 0.4465, 0.7946]]}, "structure_after_r2scan": {"lattice_angstrom": [[9.228, 5.328, 0.0], [-9.228, 5.328, 0.0], [0.0, 0.0, 46.271]], "sites_fractional": [["Si", 0.0015, 0.5002, 0.5944], ["Si", 0.1726, 0.8381, 0.5943], ["Si", 0.9974, 0.9957, 0.596], ["Si", 0.1667, 0.3325, 0.5911], ["Si", 0.3317, 0.6609, 0.5936], ["Si", 0.3343, 0.1698, 0.5921], ["Si", 0.5057, 0.4992, 0.5907], ["Si", 0.6682, 0.8324, 0.5923], ["Si", 0.5015, 0.9958, 0.591], ["Si", 0.6647, 0.326, 0.5914], ["Si", 0.8378, 0.6644, 0.5913], ["Si", 0.8349, 0.1652, 0.5909], ["C", 0.1678, 0.6674, 0.5798], ["C", 0.3371, 0.0025, 0.5796], ["C", 0.1655, 0.1642, 0.5798], ["C", 0.3372, 0.4989, 0.5785], ["C", 0.4984, 0.8285, 0.5793], ["C", 0.5021, 0.3317, 0.5774], ["C", 0.6712, 0.6671, 0.5784], ["C", 0.8336, 0.9992, 0.5786], ["C", 0.6662, 0.1627, 0.5776], ["C", 0.8332, 0.4953, 0.5798], ["C", 0.0045, 0.832, 0.5793], ["C", 0.9999, 0.334, 0.5785], ["Si", 0.1663, 0.6668, 0.5387], ["Si", 0.3336, 0.0003, 0.5382], ["Si", 0.1657, 0.1655, 0.5386], ["Si", 0.3342, 0.5, 0.5379], ["Si", 0.4994, 0.8321, 0.5381], ["Si", 0.5002, 0.3328, 0.5373], ["Si", 0.6678, 0.6672, 0.5377], ["Si", 0.8337, 0.9998, 0.5382], ["Si", 0.6661, 0.1657, 0.5373], ["Si", 0.8338, 0.4992, 0.5382], ["Si", 0.0013, 0.8333, 0.5386], ["Si", 0.9998, 0.3337, 0.5379], ["C", 0.1667, 0.5, 0.5244], ["C", 0.3333, 0.8333, 0.5244], ["C", 0.1667, 1.0, 0.5244], ["C", 0.3333, 0.3333, 0.5244], ["C", 0.5, 0.6667, 0.5244], ["C", 0.5, 0.1667, 0.5244], ["C", 0.6667, 0.5, 0.5244], ["C", 0.8333, 0.8333, 0.5244], ["C", 0.6667, 1.0, 0.5244], ["C", 0.8333, 0.3333, 0.5244], ["C", 0.0, 0.6667, 0.5244], ["C", 0.0, 0.1667, 0.5244], ["Si", 0.1667, 0.5, 0.4834], ["Si", 0.3333, 0.8333, 0.4834], ["Si", 0.1667, 1.0, 0.4834], ["Si", 0.3333, 0.3333, 0.4834], ["Si", 0.5, 0.6667, 0.4834], ["Si", 0.5, 0.1667, 0.4834], ["Si", 0.6667, 0.5, 0.4834], ["Si", 0.8333, 0.8333, 0.4834], ["Si", 0.6667, 1.0, 0.4834], ["Si", 0.8333, 0.3333, 0.4834], ["Si", 0.0, 0.6667, 0.4834], ["Si", 0.0, 0.1667, 0.4834], ["C", 0.1667, 0.6667, 0.4698], ["C", 0.3333, 0.0, 0.4698], ["C", 0.1667, 0.1667, 0.4698], ["C", 0.3333, 0.5, 0.4698], ["C", 0.5, 0.8333, 0.4698], ["C", 0.5, 0.3333, 0.4698], ["C", 0.6667, 0.6667, 0.4698], ["C", 0.8333, 0.0, 0.4698], ["C", 0.6667, 0.1667, 0.4698], ["C", 0.8333, 0.5, 0.4698], ["C", 0.0, 0.8333, 0.4698], ["C", 0.0, 0.3333, 0.4698], ["Si", 0.1667, 0.6667, 0.429], ["Si", 0.3333, 0.0, 0.429], ["Si", 0.1667, 0.1667, 0.429], ["Si", 0.3333, 0.5, 0.429], ["Si", 0.5, 0.8333, 0.429], ["Si", 0.5, 0.3333, 0.429], ["Si", 0.6667, 0.6667, 0.429], ["Si", 0.8333, 0.0, 0.429], ["Si", 0.6667, 0.1667, 0.429], ["Si", 0.8333, 0.5, 0.429], ["Si", 0.0, 0.8333, 0.429], ["Si", 0.0, 0.3333, 0.429], ["C", 1.0, 0.5, 0.4155], ["C", 0.1667, 0.8333, 0.4155], ["C", 0.0, 0.0, 0.4155], ["C", 0.1667, 0.3333, 0.4155], ["C", 0.3333, 0.6667, 0.4155], ["C", 0.3333, 0.1667, 0.4155], ["C", 0.5, 0.5, 0.4155], ["C", 0.6667, 0.8333, 0.4155], ["C", 0.5, 1.0, 0.4155], ["C", 0.6667, 0.3333, 0.4155], ["C", 0.8333, 0.6667, 0.4155], ["C", 0.8333, 0.1667, 0.4155], ["Si", 1.0, 0.5, 0.3746], ["Si", 0.1667, 0.8333, 0.3746], ["Si", 0.0, 0.0, 0.3746], ["Si", 0.1667, 0.3333, 0.3746], ["Si", 0.3333, 0.6667, 0.3746], ["Si", 0.3333, 0.1667, 0.3746], ["Si", 0.5, 0.5, 0.3746], ["Si", 0.6667, 0.8333, 0.3746], ["Si", 0.5, 1.0, 0.3746], ["Si", 0.6667, 0.3333, 0.3746], ["Si", 0.8333, 0.6667, 0.3746], ["Si", 0.8333, 0.1667, 0.3746], ["C", 0.1667, 0.6667, 0.361], ["C", 0.3333, 0.0, 0.361], ["C", 0.1667, 0.1667, 0.361], ["C", 0.3333, 0.5, 0.361], ["C", 0.5, 0.8333, 0.361], ["C", 0.5, 0.3333, 0.361], ["C", 0.6667, 0.6667, 0.361], ["C", 0.8333, 0.0, 0.361], ["C", 0.6667, 0.1667, 0.361], ["C", 0.8333, 0.5, 0.361], ["C", 0.0, 0.8333, 0.361], ["C", 0.0, 0.3333, 0.361], ["H", 0.1667, 0.6667, 0.3378], ["H", 0.3333, 0.0, 0.3378], ["H", 0.1667, 0.1667, 0.3378], ["H", 0.3333, 0.5, 0.3378], ["H", 0.5, 0.8333, 0.3378], ["H", 0.5, 0.3333, 0.3378], ["H", 0.6667, 0.6667, 0.3378], ["H", 0.8333, 0.0, 0.3378], ["H", 0.6667, 0.1667, 0.3378], ["H", 0.8333, 0.5, 0.3378], ["H", 0.0, 0.8333, 0.3378], ["H", 0.0, 0.3333, 0.3378], ["Si", 0.0002, 0.4997, 0.9992], ["Si", 0.1644, 0.8304, 0.0], ["Si", 0.9974, 0.9985, 0.0013], ["Si", 0.1658, 0.3347, 0.0017], ["Si", 0.3326, 0.6685, 0.9993], ["Si", 0.3269, 0.1613, 0.9975], ["Si", 0.4949, 0.5042, 0.9985], ["Si", 0.6645, 0.838, 0.0007], ["Si", 0.5013, 0.0052, 0.9997], ["Si", 0.661, 0.3357, 0.9997], ["Si", 0.8301, 0.6731, 0.0008], ["Si", 0.8352, 0.1706, 0.0013], ["C", 0.1645, 0.6653, 0.0129], ["C", 0.3324, 0.999, 0.0131], ["C", 0.1644, 0.1652, 0.0129], ["C", 0.3312, 0.5018, 0.0139], ["C", 0.499, 0.8378, 0.0132], ["C", 0.4941, 0.3332, 0.0123], ["C", 0.6641, 0.6699, 0.014], ["C", 0.833, 0.0015, 0.0141], ["C", 0.6665, 0.1715, 0.0134], ["C", 0.8318, 0.5034, 0.0111], ["C", 0.9986, 0.8335, 0.0142], ["C", 0.9995, 0.3363, 0.015], ["Si", 0.1665, 0.6659, 0.0541], ["Si", 0.3337, 0.9998, 0.054], ["Si", 0.1666, 0.166, 0.0543], ["Si", 0.3333, 0.5004, 0.0543], ["Si", 0.4996, 0.8342, 0.0543], ["Si", 0.4981, 0.3327, 0.0537], ["Si", 0.666, 0.6672, 0.0545], ["Si", 0.8335, 0.9999, 0.0548], ["Si", 0.6662, 0.1676, 0.0544], ["Si", 0.833, 0.5005, 0.054], ["Si", 0.9994, 0.8331, 0.0548], ["Si", 0.0001, 0.3342, 0.055], ["C", 0.1667, 0.5, 0.0679], ["C", 0.3333, 0.8333, 0.0679], ["C", 0.1667, 1.0, 0.0679], ["C", 0.3333, 0.3333, 0.0679], ["C", 0.5, 0.6667, 0.0679], ["C", 0.5, 0.1667, 0.0679], ["C", 0.6667, 0.5, 0.0679], ["C", 0.8333, 0.8333, 0.0679], ["C", 0.6667, 1.0, 0.0679], ["C", 0.8333, 0.3333, 0.0679], ["C", 0.0, 0.6667, 0.0679], ["C", 0.0, 0.1667, 0.0679], ["Si", 0.1667, 0.5, 0.1088], ["Si", 0.3333, 0.8333, 0.1088], ["Si", 0.1667, 1.0, 0.1088], ["Si", 0.3333, 0.3333, 0.1088], ["Si", 0.5, 0.6667, 0.1088], ["Si", 0.5, 0.1667, 0.1088], ["Si", 0.6667, 0.5, 0.1088], ["Si", 0.8333, 0.8333, 0.1088], ["Si", 0.6667, 1.0, 0.1088], ["Si", 0.8333, 0.3333, 0.1088], ["Si", 0.0, 0.6667, 0.1088], ["Si", 0.0, 0.1667, 0.1088], ["C", 0.1667, 0.6667, 0.1225], ["C", 0.3333, 0.0, 0.1225], ["C", 0.1667, 0.1667, 0.1225], ["C", 0.3333, 0.5, 0.1225], ["C", 0.5, 0.8333, 0.1225], ["C", 0.5, 0.3333, 0.1225], ["C", 0.6667, 0.6667, 0.1225], ["C", 0.8333, 0.0, 0.1225], ["C", 0.6667, 0.1667, 0.1225], ["C", 0.8333, 0.5, 0.1225], ["C", 0.0, 0.8333, 0.1225], ["C", 0.0, 0.3333, 0.1225], ["Si", 0.1667, 0.6667, 0.1633], ["Si", 0.3333, 0.0, 0.1633], ["Si", 0.1667, 0.1667, 0.1633], ["Si", 0.3333, 0.5, 0.1633], ["Si", 0.5, 0.8333, 0.1633], ["Si", 0.5, 0.3333, 0.1633], ["Si", 0.6667, 0.6667, 0.1633], ["Si", 0.8333, 0.0, 0.1633], ["Si", 0.6667, 0.1667, 0.1633], ["Si", 0.8333, 0.5, 0.1633], ["Si", 0.0, 0.8333, 0.1633], ["Si", 0.0, 0.3333, 0.1633], ["C", 1.0, 0.5, 0.1767], ["C", 0.1667, 0.8333, 0.1767], ["C", 0.0, 0.0, 0.1767], ["C", 0.1667, 0.3333, 0.1767], ["C", 0.3333, 0.6667, 0.1767], ["C", 0.3333, 0.1667, 0.1767], ["C", 0.5, 0.5, 0.1767], ["C", 0.6667, 0.8333, 0.1767], ["C", 0.5, 1.0, 0.1767], ["C", 0.6667, 0.3333, 0.1767], ["C", 0.8333, 0.6667, 0.1767], ["C", 0.8333, 0.1667, 0.1767], ["Si", 1.0, 0.5, 0.2177], ["Si", 0.1667, 0.8333, 0.2177], ["Si", 0.0, 0.0, 0.2177], ["Si", 0.1667, 0.3333, 0.2177], ["Si", 0.3333, 0.6667, 0.2177], ["Si", 0.3333, 0.1667, 0.2177], ["Si", 0.5, 0.5, 0.2177], ["Si", 0.6667, 0.8333, 0.2177], ["Si", 0.5, 1.0, 0.2177], ["Si", 0.6667, 0.3333, 0.2177], ["Si", 0.8333, 0.6667, 0.2177], ["Si", 0.8333, 0.1667, 0.2177], ["C", 0.1667, 0.6667, 0.2313], ["C", 0.3333, 0.0, 0.2313], ["C", 0.1667, 0.1667, 0.2313], ["C", 0.3333, 0.5, 0.2313], ["C", 0.5, 0.8333, 0.2313], ["C", 0.5, 0.3333, 0.2313], ["C", 0.6667, 0.6667, 0.2313], ["C", 0.8333, 0.0, 0.2313], ["C", 0.6667, 0.1667, 0.2313], ["C", 0.8333, 0.5, 0.2313], ["C", 0.0, 0.8333, 0.2313], ["C", 0.0, 0.3333, 0.2313], ["H", 0.1667, 0.6667, 0.2544], ["H", 0.3333, 0.0, 0.2544], ["H", 0.1667, 0.1667, 0.2544], ["H", 0.3333, 0.5, 0.2544], ["H", 0.5, 0.8333, 0.2544], ["H", 0.5, 0.3333, 0.2544], ["H", 0.6667, 0.6667, 0.2544], ["H", 0.8333, 0.0, 0.2544], ["H", 0.6667, 0.1667, 0.2544], ["H", 0.8333, 0.5, 0.2544], ["H", 0.0, 0.8333, 0.2544], ["H", 0.0, 0.3333, 0.2544], ["N", 0.4941, 0.721, 0.907], ["O", 0.1483, 0.8243, 0.9653], ["O", 0.0212, 0.9375, 0.8567], ["Si", 0.5052, 0.1009, 0.7447], ["Si", 0.7688, 0.2256, 0.8857], ["Al", 0.0069, 0.5029, 0.9105], ["Al", 0.3257, 0.6252, 0.8878], ["O", 0.5315, 0.0375, 0.9629], ["N", 0.5994, 0.6109, 0.7174], ["O", 0.8384, 0.6588, 0.6279], ["Si", 0.7266, 0.3944, 0.7721], ["Al", 0.6497, 0.508, 0.9475], ["N", 0.5132, 0.7787, 0.6852], ["Al", 0.4609, 0.893, 0.7962], ["N", 0.504, 0.366, 0.677], ["O", 0.7988, 0.4716, 0.7416], ["O", 0.5364, 0.7806, 0.8067], ["Si", 0.6681, 0.1543, 0.6407], ["Al", 0.9522, 0.8576, 0.8909], ["N", 0.8264, 0.3887, 0.8013], ["N", 0.2711, 0.7923, 0.805], ["O", 0.7252, 0.8822, 0.8569], ["N", 0.8318, 0.4187, 0.8918], ["N", 0.8237, 0.8682, 0.9139], ["N", 0.9806, 0.9758, 0.6311], ["Si", 0.0892, 0.3981, 0.7071], ["O", 0.2039, 0.8644, 0.6295], ["O", 0.631, 0.1872, 0.861], ["O", 0.1105, 0.8859, 0.9103], ["N", 0.5716, 0.0122, 0.7246], ["O", 0.1796, 0.6547, 0.904], ["O", 0.368, 0.9599, 0.879], ["Al", 0.8432, 0.813, 0.8391], ["N", 0.6399, 0.2949, 0.6299], ["Al", 0.6696, 0.8785, 0.8938], ["Al", 0.8231, 0.8186, 0.6409], ["N", 0.3155, 0.133, 0.9606], ["O", 0.4217, 0.1676, 0.7276], ["Si", 0.9531, 0.912, 0.7781], ["Si", 0.6484, 0.5308, 0.6881], ["N", 0.3629, 0.201, 0.8593], ["N", 0.0654, 0.5443, 0.7128], ["Al", 0.6659, 0.2267, 0.8196], ["Si", 0.8211, 0.8446, 0.9486], ["O", 0.7002, 0.679, 0.8177], ["Al", 0.3718, 0.1925, 0.6941], ["N", 0.6743, 0.8547, 0.9623], ["O", 0.0005, 0.2834, 0.7886], ["O", 0.9866, 0.9668, 0.9637], ["Al", 0.1644, 0.122, 0.8579], ["Si", 0.2082, 0.8603, 0.7793], ["Al", 0.691, 0.0388, 0.9449], ["O", 0.6228, 0.4417, 0.858], ["N", 0.013, 0.509, 0.6326], ["O", 0.7265, 0.7069, 0.6732], ["O", 0.6646, 0.8183, 0.6275], ["Si", 0.7424, 0.0952, 0.7043], ["N", 0.0274, 0.3487, 0.9178], ["N", 0.8934, 0.266, 0.7102], ["O", 0.0771, 0.8769, 0.7927], ["Si", 0.0575, 0.2817, 0.8878], ["Si", 0.1992, 0.8886, 0.6653], ["O", 0.1468, 0.3283, 0.9667], ["O", 0.3347, 0.6781, 0.8515], ["Al", 0.7033, 0.93, 0.8212], ["N", 0.5054, 0.5263, 0.9621], ["O", 0.9995, 0.4736, 0.9631], ["O", 0.0906, 0.548, 0.77], ["Si", 0.2061, 0.6829, 0.8336], ["O", 0.0367, 0.7622, 0.6732], ["Al", 0.49, 0.1731, 0.946], ["O", 0.5271, 0.4841, 0.6259], ["Si", 0.1632, 0.6463, 0.7402], ["Si", 0.4583, 0.1342, 0.8773], ["Al", 0.431, 0.809, 0.6523], ["O", 0.6417, 0.3421, 0.9628], ["O", 0.7934, 0.5077, 0.6841], ["O", 0.8128, 0.6863, 0.9632], ["O", 0.1623, 0.3557, 0.6255], ["O", 0.7752, 0.9537, 0.7038], ["O", 0.6314, 0.2205, 0.7649], ["Si", 0.1634, 0.4906, 0.6425], ["Si", 0.4286, 0.8438, 0.7073], ["O", 0.836, 0.7841, 0.7584], ["Si", 0.4798, 0.348, 0.8374], ["O", 0.2063, 0.4292, 0.8743], ["O", 0.9122, 0.239, 0.8675], ["O", 0.0575, 0.0754, 0.7668], ["O", 0.5056, 0.6029, 0.7694], ["Al", 0.4875, 0.6759, 0.945], ["N", 0.7026, 0.0696, 0.9063], ["N", 0.3196, 0.6474, 0.6309], ["O", 0.1404, 0.2282, 0.8303], ["O", 0.1128, 0.7236, 0.8547], ["O", 0.238, 0.0489, 0.677], ["O", 0.6793, 0.5334, 0.9123], ["O", 0.3556, 0.1998, 0.6275], ["O", 0.2276, 0.413, 0.727], ["O", 0.0989, 0.1581, 0.8902], ["Al", 0.9372, 0.6068, 0.653], ["O", 0.6249, 0.0418, 0.8121], ["O", 0.5089, 0.1975, 0.9096], ["O", 0.6401, 0.4783, 0.7779], ["N", 0.8475, 0.1775, 0.9646], ["O", 0.392, 0.9861, 0.7708], ["O", 0.6723, 0.1223, 0.6744], ["O", 0.5283, 0.2651, 0.8145], ["Al", 0.2363, 0.4243, 0.8357], ["O", 0.1499, 0.7898, 0.7479], ["Si", 0.66, 0.7812, 0.6965], ["Al", 0.1573, 0.9683, 0.9463], ["Al", 0.0292, 0.1485, 0.7986], ["Si", 0.5386, 0.6186, 0.8053], ["O", 0.3481, 0.6776, 0.9648], ["Al", 0.8716, 0.4357, 0.7116], ["Si", 0.003, 0.3209, 0.9528], ["O", 0.8475, 0.688, 0.8709], ["O", 0.1562, 0.4288, 0.6748], ["Si", 0.5049, 0.3343, 0.6402], ["O", 0.1203, 0.5029, 0.8229], ["O", 0.5246, 0.9943, 0.6284], ["N", 0.3325, 0.861, 0.6796], ["O", 0.8125, 0.171, 0.6261], ["Al", 0.1998, 0.8158, 0.8865], ["Al", 0.6793, 0.6189, 0.7542], ["N", 0.3484, 0.7162, 0.7356], ["Si", 0.7441, 0.5161, 0.8824], ["Al", 0.3964, 0.5697, 0.7356], ["N", 0.419, 0.4661, 0.8245], ["N", 0.8789, 0.9567, 0.8081], ["Si", 0.9987, 0.4281, 0.7941]]}, "definitions": "The barrier for holes is the channel's valence edge less the insulator's, and that for electrons is the insulator's conduction edge less the channel's. By our own rule, the glass's valence edge passes over one filled level for every 20 anions, which in oxides usually puts it 0.2 to 0.7 eV under the highest, and with nitrogen can put it further. Its conduction edge passes over up to as many empty levels that are spread over fewer than ten atoms.", "run_times": ["r²SCAN and HSE06 on the channel's crystal (8 atoms): 8 s on 16 vCPUs (Intel Xeon).", "melt, quench and vibrations of the glass with PET-MAD, 6 runs (126 atoms): 1,967 to 2,327 s each on 4 vCPUs (Intel Xeon).", "r²SCAN relaxation of the glass in the DFT code, 6 runs (126 atoms): 115 to 253 s each on 16 vCPUs (AMD EPYC, Intel Xeon).", "levels of the glass in the DFT code, once with HSE06 and twice with dielectric-dependent PBE0, 6 runs (126 atoms): 173 to 290 s each on 16 vCPUs (AMD EPYC, Intel Xeon).", "melt and quench of the insulator on the channel with PET-MAD, 10 runs (299 atoms): 778 to 2,802 s each on 16 vCPUs (AMD EPYC, Intel Xeon).", "r²SCAN relaxation of the stack in the DFT code, 10 runs (395 atoms): 157 to 637 s each on 16 vCPUs (AMD EPYC, Intel Xeon)."]}